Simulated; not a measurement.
{"formula": "Na2Te2O5", "space_group": "C2/c", "property": "point defect", "of": {"defect": "Te on Na's site", "site": ["Na", "8f", 0.1709, 0.0068, 0.706]}, "method": {"name": "r²SCAN supercell at one k-point, searched from several starting structures in PBEsol, corrected for its size, and set against HSE06's band edges", "program": "VASP 6.6.1, with our DFT code for the band edges and the permittivity, and pydefect 0.10.1 for the correction"}, "notes": ["The remaining notes are on the crystal's structure and ground state.", "The gap in r²SCAN is typically 20 to 30% too narrow, by our tests."], "caution": "Some of these results are doubtful; see the notes after them.", "values": {"host_band_gap_eV": 4.09, "stable_charges": [3, 1, -1], "further_charges_may_be_stable": true, "transition_levels": [{"charges": "+3/+1", "above_valence_band_eV": 1.48, "below_conduction_band_eV": 2.61}, {"charges": "+1/-1", "above_valence_band_eV": 2.29, "below_conduction_band_eV": 1.8}], "formation_energy_with_fermi_level_at_valence_band_top_eV": {"+3": -2.96, "+2": -1.26, "+1": -0.01, "0": 2.32, "-1": 4.56}, "formation_energy_with_fermi_level_in_mid_gap_eV": 2.04, "growth_for_these_energies": {"favours_the_defect": "most", "chemical_potentials_from_elements_at_0_K_eV": {"Te": 0.0, "Na": -2.44}, "in_equilibrium_with": ["elemental Te", "solid Na₂Te₄O₉ from the Materials Project"]}, "opposite_growth": {"chemical_potentials_from_elements_at_0_K_eV": {"Te": -0.97, "Na": -2.65}, "in_equilibrium_with": ["solid Na₂TeO₃ from the Materials Project", "solid NaTeO₃ (structure by analogy)"], "adds_to_formation_energy_eV": 0.76}, "capture_of_a_carrier": {"charge_before": -1, "captures": "hole", "zero_phonon_line_eV": 2.24, "relaxation_energy_eV": 0.98, "mean_phonon_energy_meV": 37, "huang_rhys_factor": 27.0, "classical_barrier_to_nonradiative_capture_eV": 0.4, "emission_peak_if_radiative_eV": 1.26, "emission_width_at_300_K_eV": 0.57}}, "structure": {"cell": {"a": 23.513, "b": 4.894, "c": 9.741, "beta": 102.63}, "sites": [["Na", "8f", 0.0511, 0.0174, 0.4111], ["Na", "8f", 0.1709, 0.0068, 0.706], ["Te", "8f", 0.06, 0.4954, 0.1779], ["Te", "8f", 0.1896, 0.4114, 0.4537], ["O", "8f", 0.046, 0.47, 0.861], ["O", "8f", 0.0523, 0.1194, 0.1549], ["O", "8f", 0.1459, 0.4958, 0.248], ["O", "8f", 0.1475, 0.0989, 0.4621], ["O", "8f", 0.2469, 0.252, 0.3654]], "relaxed_in": "r²SCAN", "starting_structure": "a measured one from the Crystallography Open Database"}, "ground_state": {"method": "r²SCAN", "program": "our DFT code", "energy_above_hull_meV_per_atom": 0, "magnetic_order": "none"}, "notes_on_the_results": {"notes": ["Charges from +3 to −3 were calculated, in a supercell of 72 atoms whose images lie 9.8 Å apart. There, at one mean-value k-point, away from Γ, VASP relaxed 28 defect structures with PBEsol, and then, with r²SCAN, the best at each charge that the defect held. A relaxation stops, often at its first step in the second functional, once it is predicted to gain under 4 meV more in the first or 8 meV in the second, and that gain is counted. One that runs out of steps may have up to 50 meV left. The size correction (after Kumagai and Oba) uses a static permittivity of 6 to 40 by axis. Of two sites it is on the one that is lowest at a charge of +3, by 0.15 eV in PBEsol. Its other charges were started only there, and on another site its levels may differ.", "Aligned by the mean electrostatic potential, HSE06's valence-band top lies 0.48 eV below r²SCAN's, and its conduction-band bottom 0.26 eV above r²SCAN's, whose gap is 3.35 eV with the supercell's settings. These values leave out spin–orbit coupling, which narrows the ground state's gap by 0.04 eV. Unless it is said below, a deep level stays put while those edges move, so its depth changes by that edge's shift.", "The level (+3/+1) takes more than one electron at once (negative U), and there the charge +2 lies 0.22 eV higher. The level (+1/−1) takes more than one electron at once, but there the charge 0 lies 0.04 eV higher, so near that a negative U isn't shown.", "At a charge of +3, it has 5 O at 1.88 to 2.38 Å, where Na had 7 O at 2.36 to 2.79 Å (of which 2 O are now 2.88 to 2.92 Å away). At a charge of +1, it has 4 O at 2.07 to 2.62 Å, where Na had 7 O at 2.36 to 2.79 Å (of which 3 O are now 3.36 to 3.41 Å away), and lies 0.7 Å off the site. At a charge of −1, it has 2 O at 2.27 Å, where Na had 7 O at 2.36 to 2.79 Å (of which 5 O are now 2.97 to 3.63 Å away), and lies 0.9 Å off the site. At a charge of −3, it has 2 O at 2.07 to 2.64 Å, where Na had 7 O at 2.36 to 2.79 Å (of which 5 O are now 3.10 to 3.78 Å away), and lies 1.0 Å off the site, and one O atom has moved 1.2 Å off its site.", "At a charge of −1 the defect can capture a hole from the valence-band top, which frees 2.24 eV. The atoms then move, by 6.1 amu^½ Å in mass-weighted distance, and give 0.98 eV to phonons, so the emission peaks at 1.26 eV. Of that relaxation, 0.34 eV is the correction for the cell's size, mostly for the ions' polarisation beyond it. The motion and its forces are only those within the cell. By the forces that set off that motion, the phonons' mean energy is 37 meV, and so the Huang–Rhys factor is 27. That makes the band 0.45 eV wide at half its height in the cold, and 0.57 eV at 300 K. The two states' parabolas cross 0.40 eV up, which is the classical barrier to capture without light. Any error in HSE06's gap passes into these energies. This capture is at the level (0/−1), 2.24 eV above the valence-band top and 1.85 eV below the conduction-band bottom. That isn't among the levels above, since the state at a charge of 0 misses being stable by 0.04 eV where it comes nearest. In that state, with one unpaired electron and 63% of the atoms' spin on one Te, it has 3 O at 2.26 to 2.56 Å, where Na had 7 O at 2.36 to 2.79 Å (of which 4 O are now 2.97 to 3.48 Å away), and lies 0.8 Å off the site. Stiff modes rule the phonons' mean energy, so the Huang–Rhys factor is a lower bound. The hole is taken from its band's edge, though by this method it first traps itself in this crystal, by 0.44 eV, which would lower the zero-phonon line by as much. In our tests in GaN, this method's emission peaks were 0.15 to 0.9 eV too low.", "At a charge of −3, but for the move of the conduction-band bottom to HSE06's, electrons are bound hardly more deeply than in the perfect crystal, if at all, and may lie on the host. So that charge isn't counted. Whether a charge more negative than −1 is stable isn't known, since that turns on an energy that this method can't give.", "These numbers aren't settled, and are only for information. With the Fermi level at the valence-band top, the formation energy came out at 8.27 eV at a charge of −2 and 11.19 eV at −3. Counted from the valence-band top, the runs put the level (−1/−3) at 3.31 eV.", "O₂ is taken as no richer than at 1000 K and 1 bar, and all else is at 0 K. With the Fermi level less than 0.99 eV above the valence-band top its energy is below zero, so it would form until it had pushed the Fermi level back.", "The size correction reaches 1.8 eV, so the energy at a charge of +3 is less sure. Only the nearest neighbours are listed, so longer bonds may be left out. HSE06 often makes so wide a gap too narrow, by a few tenths of an eV or, in the widest, by over 2 eV, so levels may lie further from one edge or both than is given, and one just inside the true gap may be missed. The edges' error also passes into the formation energies of charged states, and of those with a shallow or localised carrier."], "on_the_method": {"known_error": "This sort of defect wasn't checked systematically, but donors' levels deeper than 0.1 eV were 0.4 eV from measured ones on average, and anion vacancies' 0.6 eV; formation energies were 0.5 eV off for Schottky and Frenkel pairs, nearly all in halides, and a like calculation of neutral oxygen vacancies was 0.8 eV off."}}, "run_times": {"this_property": ["Our DFT code, r²SCAN single point (36 atoms, 25 k-points): 34 s on 4 vCPUs (Intel Xeon Platinum 8259CL).", "Our DFT code, HSE06 single point with band energies (36 atoms, 10 k-points, bands at 4 k-points): 4.7 min on 16 vCPUs (Intel Xeon).", "Our DFT code, r²SCAN single point with band energies (36 atoms, 36 k-points, bands at 4 k-points): 36 s on 4 vCPUs (Intel Xeon 6975P-C).", "Our DFT code, r²SCAN DFPT Γ-point phonons, permittivity and Born charges with their ground state (36 atoms, 25 k-points, further k-points of its own for the field's response): 8 s on one H100 GPU.", "pydefect, finite-size charge corrections, 32 runs: 2 to 5 s each on 4 vCPUs, summing to 92 s.", "Its runs, timed or not, include those on the perfect crystal, and any on an element, but not those behind its hull of competing phases."]}}